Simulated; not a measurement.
{"series": "The ions of MMe3(NEt2), in the gas", "what_changes": "the central atom, M", "about": "These values are gathered from the members' own records, and the series may have further members that aren't given here. A pair of members is compared in the methods that have both. The methods disagree on it if two put it in opposite orders, each by more than any stated margin, and it's otherwise too close to tell if one is within that margin. Signs are counted likewise. A percentage is null where the mean size is within the margin. Agreement between methods doesn't show that they're right.", "quantities": [{"quantity": "the vertical ionisation energy, in eV", "methods_and_checks": ["Single points in PySCF, in a triple-zeta basis with diffuse functions (quadruple zeta for CCSD(T)), on ωB97X-D3(BJ) structures, with a shared spin–orbit shift and, unless the value is vertical, zero-point energy. A member may never have been made. The check that follows covers only the members that are marked as within it. On 58 measured vertical ionisation energies of main-group molecules (all closed-shell, and mostly halides, hydrides and organics), ωB97M-V is off by a mean of 0.14 eV (1.3%), which passes the limit of 3% that was set beforehand, as do its trends."], "members": [{"member": "SiMe3(NEt2)", "ωB97M-V": 7.77, "PBE0-D3(BJ)": 7.55, "r²SCAN-D4": 7.42, "B2GP-PLYP-D3(BJ)": 7.75}, {"member": "GeMe3(NEt2)", "ωB97M-V": 7.53, "PBE0-D3(BJ)": 7.32, "r²SCAN-D4": 7.2, "B2GP-PLYP-D3(BJ)": 7.5}, {"member": "SnMe3(NEt2)", "ωB97M-V": 7.45, "PBE0-D3(BJ)": 7.24, "r²SCAN-D4": 7.14, "B2GP-PLYP-D3(BJ)": 7.42}], "agreement": {"margin": 0.05, "all methods": {"on_each_member's_sign": {"agree": 3, "disagree": 0}, "on_each_pair's_order": {"agree": 3, "disagree": 0}}, "PBE0-D3(BJ) against ωB97M-V": {"on_each_member's_sign": {"agree": 3, "disagree": 0}, "on_each_pair's_order": {"agree": 3, "disagree": 0}, "mean_difference": -0.213, "mean_absolute_difference_as_percent_of_the_mean_size": 2.8, "mean_absolute_difference_in_changes_between_members_as_percent_of_their_mean_size": 3.1}, "r²SCAN-D4 against ωB97M-V": {"on_each_member's_sign": {"agree": 3, "disagree": 0}, "on_each_pair's_order": {"agree": 3, "disagree": 0}, "mean_difference": -0.33, "mean_absolute_difference_as_percent_of_the_mean_size": 4.4, "mean_absolute_difference_in_changes_between_members_as_percent_of_their_mean_size": 12.5}, "B2GP-PLYP-D3(BJ) against ωB97M-V": {"on_each_member's_sign": {"agree": 3, "disagree": 0}, "on_each_pair's_order": {"agree": 3, "disagree": 0}, "mean_difference": -0.0267, "mean_absolute_difference_as_percent_of_the_mean_size": 0.4, "mean_absolute_difference_in_changes_between_members_as_percent_of_their_mean_size": 3.1}}}, {"quantity": "the adiabatic ionisation energy, in eV", "methods_and_checks": ["Single points in PySCF, in a triple-zeta basis with diffuse functions (quadruple zeta for CCSD(T)), on ωB97X-D3(BJ) structures, with a shared spin–orbit shift and, unless the value is vertical, zero-point energy. A member may never have been made. Each ion has the lowest form that any start reached. Other isomers weren't searched for, and may lie lower. The check that follows covers only the members that are marked as within it. On 34 measured adiabatic ionisation energies of main-group molecules (mostly small hydrides, halides and alkyls, and none of Ga, In, Sn or Zn), ωB97M-V is off by a mean of 0.16 eV (1.6%), which passes the limit of 3% that was set beforehand, as do its trends."], "members": [{"member": "SiMe3(NEt2)", "ωB97M-V": 7.38, "PBE0-D3(BJ)": 7.19, "r²SCAN-D4": 7.1, "B2GP-PLYP-D3(BJ)": 7.36, "CCSD(T)": 7.47}, {"member": "GeMe3(NEt2)", "ωB97M-V": 7.07, "PBE0-D3(BJ)": 6.89, "r²SCAN-D4": 6.8, "B2GP-PLYP-D3(BJ)": 7.05}, {"member": "SnMe3(NEt2)", "ωB97M-V": 6.89, "PBE0-D3(BJ)": 6.71, "r²SCAN-D4": 6.63, "B2GP-PLYP-D3(BJ)": 6.86}], "agreement": {"margin": 0.05, "all methods": {"on_each_member's_sign": {"agree": 3, "disagree": 0}, "on_each_pair's_order": {"agree": 3, "disagree": 0}}, "PBE0-D3(BJ) against ωB97M-V": {"on_each_member's_sign": {"agree": 3, "disagree": 0}, "on_each_pair's_order": {"agree": 3, "disagree": 0}, "mean_difference": -0.183, "mean_absolute_difference_as_percent_of_the_mean_size": 2.6, "mean_absolute_difference_in_changes_between_members_as_percent_of_their_mean_size": 2.0}, "r²SCAN-D4 against ωB97M-V": {"on_each_member's_sign": {"agree": 3, "disagree": 0}, "on_each_pair's_order": {"agree": 3, "disagree": 0}, "mean_difference": -0.27, "mean_absolute_difference_as_percent_of_the_mean_size": 3.8, "mean_absolute_difference_in_changes_between_members_as_percent_of_their_mean_size": 4.1}, "B2GP-PLYP-D3(BJ) against ωB97M-V": {"on_each_member's_sign": {"agree": 3, "disagree": 0}, "on_each_pair's_order": {"agree": 3, "disagree": 0}, "mean_difference": -0.0233, "mean_absolute_difference_as_percent_of_the_mean_size": 0.3, "mean_absolute_difference_in_changes_between_members_as_percent_of_their_mean_size": 2.0}}}, {"quantity": "the peak of the total cross section for ionisation by electrons, in Å²", "methods_and_checks": ["The binary-encounter-Bethe (BEB) model, on PySCF's Hartree–Fock orbitals with its threshold moved to DFT's ionisation energy, or on G₀W₀'s levels from ωB97X-D3(BJ). Both have core potentials beyond Ne. On 13 measured peak cross sections of main-group molecules (etchants, CO2 and halides of Si, Ga, Ge and Sn), BEB on Hartree–Fock's levels is off by a mean of 1.54 Å² (20.6%), and it misses the limits that were set beforehand (20% in values, 50% in their differences, and 85% of those with the right sign). On those 13, BEB on G₀W₀'s levels is off by 22.7%, and misses the limits too. On 7 more (alcohols, oxides of nitrogen and C2H2), which are too few to judge, the two are off by 12.5% and 20.6%, or 16.1% and 19.5% with a rough value for SiMe4."], "members": [{"member": "SiMe3(NEt2)", "BEB on Hartree–Fock's levels": 24.8, "BEB on G₀W₀'s levels": 27.7}, {"member": "GeMe3(NEt2)", "BEB on Hartree–Fock's levels": 25.2, "BEB on G₀W₀'s levels": 28.1}, {"member": "SnMe3(NEt2)", "BEB on Hartree–Fock's levels": 25.8, "BEB on G₀W₀'s levels": 28.8}], "agreement": {"BEB on G₀W₀'s levels against BEB on Hartree–Fock's levels": {"on_each_member's_sign": {"agree": 3, "disagree": 0}, "on_each_pair's_order": {"agree": 3, "disagree": 0}, "mean_difference": 2.93, "mean_absolute_difference_as_percent_of_the_mean_size": 11.6, "mean_absolute_difference_in_changes_between_members_as_percent_of_their_mean_size": 10.0}}}, {"quantity": "the mean static electronic polarisability, in Å³", "methods_and_checks": ["ωB97M-V without its VV10 term, in PySCF, with all electrons in x2c-TZVPPall and diffuse functions. The polarisability is the electronic part alone, from the dipole in small static fields. The check that follows covers only the members that are marked as within it. On 16 measured polarisabilities (of hydrides, halides, three metallocenes and OsO4), ωB97M-V is off by a mean of 0.31 Å³ (3.6%), which passes the limit of 6% that was set beforehand, as do its trends."], "members": [{"member": "SiMe3(NEt2)", "ωB97M-V": 18.1}, {"member": "GeMe3(NEt2)", "ωB97M-V": 18.9}, {"member": "SnMe3(NEt2)", "ωB97M-V": 20.2}]}]}